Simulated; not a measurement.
{"formula": "VCo2Pt6", "space_group": "C2/m", "property": "electric field gradients and quadrupole couplings", "method": {"name": "r²SCAN", "program": "dft", "known_error": "These runs use the DFT code's usual PAW data, as the ground state did."}, "notes": ["The gradients are for atoms at rest. Vzz is the tensor's principal value of largest size. A coupling is the size of eQVzz/h, for the isotope's tabulated quadrupole moment Q (Stone, IAEA, INDC(NDS)-0833, 2021). A site's number counts its element's sites in the structure's order.", "Spin–orbit coupling is left out, which can move the gradients at and beside Pt. In our tests it moved some heavy elements' by next to nothing, and Bi's in Bi₂Se₃ by over half.", "The gradients are those of the magnetic state, whose order, uneven filling of the orbitals or slight distortion can give a site a gradient or an asymmetry that the structure's symmetry forbids. Where it makes a site's atoms differ, the largest is given. An NQR line leaves out the hyperfine field of that order, which would split it.", "The remaining notes are on the crystal's structure and ground state.", "r²SCAN puts the magnetic metals Cr, Fe and Co too low in energy beside many of their compounds, so one that has been made can seem unstable, most of all where that element is among its competing phases.", "r²SCAN can give a metal moments that are too large, or that the real one lacks, and can choose the wrong order."], "caution": "Some of these results are doubtful; see the notes after them.", "structure": {"cell": {"a": 8.557, "b": 3.851, "c": 8.192, "beta": 108.46}, "sites": [["V", "2a", 0, 0, 0], ["Co", "4i", 0.3349, 0, 0.7771], ["Pt", "4i", 0.0006, 0, 0.6815], ["Pt", "4i", 0.3329, 0, 0.444], ["Pt", "4i", 0.3372, 0, 0.1022]], "relaxed_in": "r²SCAN", "starting_structure": "a calculated one from the Alexandria database"}, "values": {"sites": {"V": {"Vzz_1e21_V_per_m2": -2.78, "asymmetry": 0.53, "isotope": "51V", "quadrupole_coupling_size_MHz": 3.49, "highest_NQR_line_MHz": 0.726}, "Co": {"Vzz_1e21_V_per_m2": -2.18, "asymmetry": 0.57, "isotope": "59Co", "quadrupole_coupling_size_MHz": 22.2, "highest_NQR_line_MHz": 4.59}, "Pt1": {"Vzz_1e21_V_per_m2": 9.9, "asymmetry": 0.12, "Vzz_axis": "towards a neighbouring V"}, "Pt2": {"Vzz_1e21_V_per_m2": -3.94, "asymmetry": 0.51, "Vzz_axis": "at 39° to its shortest bond (to Pt)"}, "Pt3": {"Vzz_1e21_V_per_m2": 9.99, "asymmetry": 0.34, "Vzz_axis": "at 53° to its shortest bond (to Co)"}}}, "ground_state": {"method": "r²SCAN", "program": "dft", "energy_above_hull_meV_per_atom": 65, "magnetic_order": "ferrimagnetic"}, "notes_on_the_results": {"notes": ["By Löwdin's projections in the DFT code, Pt1's d orbitals hold 8.96 electrons, and dxy + dx²−y² − (dxz + dyz)/2 − dz² is +0.03, with z along the axis of Vzz; Pt2's d orbitals hold 9.01 electrons, and dxy + dx²−y² − (dxz + dyz)/2 − dz² is +0.03, with z along the axis of Vzz; Pt3's d orbitals hold 8.94 electrons, and dxy + dx²−y² − (dxz + dyz)/2 − dz² is −0.06, with z along the axis of Vzz. These counts move charge from anions to cations, so they compare only between sites with like neighbours, and to about 0.03 electron. A positive imbalance makes Vzz more positive, but uneven p orbitals, which aren't counted, often outweigh it.", "The gradient at Pt1, Pt2 and Pt3 is what is left of large parts that cancel.", "At V and Co, a coarser mesh of k-points may change the gradient by up to a quarter, or by 0.04 × 10²¹ V/m² where it is small.", "We haven't compared a gradient at Pt1, Pt2 and Pt3 with measurement, so the known error doesn't cover it.", "The remaining notes are on the crystal's structure and ground state.", "The crystal lies 65 meV per atom above another structure of this formula, one built by analogy with a form of Co₂NiPt₆, in space group Fmmm."]}, "run_times": {"this_property": ["r²SCAN single point with electric field gradients (9 atoms, 3,388 k-points, spin-polarised): 6.3 min on 16 vCPUs (Intel Xeon).", "r²SCAN single point with electric field gradients on a coarser k-mesh as a check (9 atoms, 1,600 k-points, spin-polarised): 3.7 min on 16 vCPUs (Intel Xeon).", "r²SCAN single point (9 atoms, 675 k-points, spin-polarised): 1.8 min on 16 vCPUs (Intel Xeon).", "Together these used 3.2 vCPU-hours."]}}